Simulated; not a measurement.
{"formula": "Y6RuBr10", "space_group": "P-1", "property": "band gap", "method": {"name": "HSE06, without phonons or spin–orbit coupling", "program": "dft", "known_error": "We have no test on such magnets, and in our tests on 44 magnetic insulators of 3d metals HSE06 missed the measured gap by 0.7 eV on average."}, "notes": ["Whether the gap is direct is judged in the zone of the magnetic cell, which is twice as large as the crystal's primitive cell and folds its bands.", "In our tests on eight semiconductors of Ru or Ir, HSE06's gaps were 0.3 eV wider than measured on average, and r²SCAN's were the nearer in six.", "An atomic sphere holds only a third to three quarters of a 4d or 5d ion's spin.", "The remaining notes are on the crystal's structure and ground state.", "r²SCAN+rVV10 can choose the wrong magnetic order, or give one to a crystal that really has none."], "structure": {"cell": {"a": 7.266, "b": 9.012, "c": 9.009, "alpha": 108.52, "beta": 97.18, "gamma": 106.27}, "sites": [["Y", "2i", 0.026, 0.6997, 0.9063], ["Y", "2i", 0.1221, 0.043, 0.7516], ["Y", "2i", 0.3772, 0.144, 0.1865], ["Ru", "1a", 0, 0, 0], ["Br", "2i", 0.0899, 0.3716, 0.8202], ["Br", "2i", 0.1977, 0.7297, 0.6376], ["Br", "2i", 0.2658, 0.0871, 0.4651], ["Br", "2i", 0.3671, 0.4677, 0.2792], ["Br", "2i", 0.4505, 0.8168, 0.0886]], "relaxed_in": "r²SCAN+rVV10", "starting_structure": "a calculated one from the Open Quantum Materials Database"}, "values": {"band_gap_eV": 0.67, "gap_type": "indirect, but nearly direct", "least_direct_gap_eV": 0.69, "sizes_of_the_largest_moments_within_atomic_spheres_μB": {"Ru": 0.19, "Y": 0.1}}, "ground_state": {"method": "r²SCAN+rVV10", "program": "dft", "energy_above_hull_meV_per_atom": 4, "band_gap_eV": 0.32, "magnetic_order": "antiferromagnetic"}, "run_times": {"this_property": ["HSE06 single point with band energies (34 atoms, 6 k-points, bands at 6 k-points, spin-polarised): 1.7 min on 32 vCPUs (Intel Xeon).", "PBEsol+U single point (34 atoms, 4 k-points, spin-polarised): 27 s on 4 vCPUs (Intel Xeon).", "HSE06 single point (34 atoms, 6 k-points, spin-polarised): 64 s on 32 vCPUs (Intel Xeon).", "Together these used 91 vCPU-minutes."]}}